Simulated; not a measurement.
{"formula": "KSrSnCl5", "space_group": "C2/c", "property": "orbital make-up of the electronic states", "method": {"name": "r²SCAN+rVV10, with Löwdin's projections of the states", "program": "our DFT code", "known_error": "In our tests on 61 crystals, our DFT code and VASP agreed within 0.05 eV on a centre and 1 point on a share nine times in ten, but another choice of orbitals often changes a share by 10 to 60% of itself, and typically moves a centre by 0.1 eV, or by 0.3 for an early metal's d and 0.7 for a metal's p."}, "notes": ["Our DFT code projects the states on free atoms' orbitals, made orthogonal by Löwdin's method, and our own script averages over energy, so counts and shares are approximate.", "A shell's centre is the mean energy of the middle 80% of its filled states, over all its element's atoms, and its marks are the means around their 10% and 90% points. Its count includes its share of the bonds, so a formally empty shell has one too.", "Energies are from the valence-band top, and states are counted down to −17 eV. A shell may have gaps between its marks, so its centre is a mean and needn't be a level. Weight in a distant band can pull a mark far out, and the centre too.", "The shares of the highest filled and the lowest empty state are means over any states that are degenerate with them. Those within 0.3 eV can differ, since a flatter band nearby can outweigh that state.", "The rest of the states lies in shells that aren't named, such as most elements' outer s, or in no orbital, as between the atoms. Most metals' empty p shells aren't projected on, so their neighbours' counts and shares take in part of that weight.", "The empty d shell of Sr is projected on for the shares, and not for the counts.", "The d shell of Sr is wide enough to take in part of the neighbours' states, so its weight in the filled states can be too high.", "These states are calculated without spin–orbit coupling, which would split Sn 5p.", "The remaining notes are on the crystal's structure and ground state.", "The gap of a halide in r²SCAN+rVV10 is typically 25 to 35% too narrow, by our tests."], "structure": {"cell": {"a": 10.248, "b": 11.233, "c": 9.845, "beta": 113.12}, "sites": [["K", "4e", 0, 0.0818, 0.25], ["Sr", "4c", 0.25, 0.25, 0], ["Sn", "4e", 0, 0.4981, 0.25], ["Cl", "4e", 0, 0.8075, 0.25], ["Cl", "8f", 0.0187, 0.3322, 0.0793], ["Cl", "8f", 0.2065, 0.0116, 0.0866]], "relaxed_in": "r²SCAN+rVV10", "starting_structure": "a calculated one from the Alexandria database"}, "values": {"filled_shells": {"K 3p": {"electrons_per_atom": 6.0, "centre_eV": -12.35, "lower_mark_eV": -12.4, "upper_mark_eV": -12.3}, "Sn 5s": {"electrons_per_atom": 1.9, "centre_eV": -4.39, "lower_mark_eV": -7.8, "upper_mark_eV": -0.1}, "Sn 5p": {"electrons_per_atom": 1.4, "centre_eV": null, "lower_mark_eV": null, "upper_mark_eV": -1.4}, "Cl 3p": {"electrons_per_atom": 5.6, "centre_eV": -2.23, "lower_mark_eV": -3.5, "upper_mark_eV": -1.3}}, "shares_within_0.3_eV_of_the_valence_band_top_percent": {"Cl 3p": 63, "Sn 5s": 29, "Sn 5p": 6, "Sr 4d": 1, "the rest": 2}, "shares_within_0.3_eV_of_the_conduction_band_bottom_percent": {"Sn 5p": 68, "Cl 3p": 14, "Sr 4d": 6, "the rest": 11}, "shares_of_the_highest_filled_state_percent": {"Cl 3p": 65, "Sn 5s": 28, "Sn 5p": 5, "Sr 4d": 1, "the rest": 1}, "shares_of_the_lowest_empty_state_percent": {"Sn 5p": 63, "Sr 4d": 14, "Cl 3p": 11, "the rest": 11}}, "ground_state": {"method": "r²SCAN+rVV10", "program": "our DFT code", "energy_above_hull_meV_per_atom": 100, "magnetic_order": "none"}, "notes_on_the_results": {"notes": ["Part of Sn 5p lies far down, among the s bands, which pull its lower mark down to −14.6 eV, and can pull its centre too, which comes out at −4.60 eV, so neither is given as a value.", "The highest energy at which K 3p holds most of the states is −12.27 eV, and the next band begins 5.90 eV above that."]}, "run_times": {"this_property": ["Our DFT code, r²SCAN+rVV10 single point with density of states, 2 runs (16 atoms, 48 k-points, 384-point k-mesh for the density of states): 47 to 63 s each on 16 vCPUs (Intel Xeon).", "Of these, the runs added for the analysis of the shells (methods run: r²SCAN+rVV10) used 17 vCPU-minutes.", "Of these, the runs added for the analysis of the band edges (methods run: r²SCAN+rVV10) used 13 vCPU-minutes.", "A calculation may also rest on runs that weren't added for it."]}}